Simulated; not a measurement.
{"series": "Mo adatoms on Ir(111), with a pseudomorphic cap beneath them", "what_changes": "the cap", "about": "These values are gathered from the members' own records, and the series may have further members that aren't given here. A pair of members is compared in the methods that have both. The methods disagree on it if two put it in opposite orders, each by more than any stated margin, and it's otherwise too close to tell if one is within that margin. Signs are counted likewise. A percentage is null where the mean size is within the margin. Agreement between methods doesn't show that they're right.", "quantities": [{"quantity": "barrier for hopping, in the easiest direction, in eV", "methods_and_checks": [{"for": ["none"], "about": "Plane-wave PAW in the DFT code. Sites and paths were searched on a learned potential that was corrected to each member's first method, and were converged in every semilocal one, while any hybrid's values are single points. A barrier for hopping is the highest saddle on the lowest route that was found from the adatom's lowest site to a copy of it, less that site's energy. On flat faces, mostly of metals, r²SCAN+rVV10's barriers have a median error of 26% against 87 measurements, which misses our mark of 20%."}, {"for": ["2 Cu layers", "1 Ru layer", "2 Ru layers", "1 Rh layer", "2 Rh layers", "1 Pt layer", "2 Pt layers"], "about": "Plane-wave PAW in the DFT code. Sites and paths were searched on a learned potential that was corrected to each member's first method, and were converged in every semilocal one, while any hybrid's values are single points. A barrier for hopping is the highest saddle on the lowest route that was found from the adatom's lowest site to a copy of it, less that site's energy. On flat faces, mostly of metals, r²SCAN+rVV10's barriers have a median error of 26% against 87 measurements, which misses our mark of 20%. No strained, capped, alloyed or partly covered metal was among them."}], "members": [{"member": "none", "r²SCAN+rVV10": 0.575, "PBEsol": 0.589, "RPBE": 0.558}, {"member": "2 Cu layers", "note": "Its own record lists a doubt, and the adatom is only metastable on the surface. A rearranged structure has an adsorption energy of -3.46 eV in r²SCAN+rVV10.", "r²SCAN+rVV10": 0.043, "PBEsol": 0.366, "RPBE": 0.005}, {"member": "1 Ru layer", "note": "Its own record lists a doubt.", "r²SCAN+rVV10": 0.588, "PBEsol": 0.586, "RPBE": 0.54}, {"member": "2 Ru layers", "note": "Its own record lists a doubt.", "r²SCAN+rVV10": 0.579, "PBEsol": 0.581, "RPBE": 0.534}, {"member": "1 Rh layer", "note": "Its own record lists a doubt.", "r²SCAN+rVV10": 0.51, "PBEsol": 0.505, "RPBE": 0.472}, {"member": "2 Rh layers", "note": "Its own record lists a doubt.", "PBEsol": 0.52, "r²SCAN+rVV10": 0.511, "RPBE": 0.486}, {"member": "1 Pt layer", "note": "Its own record lists a doubt.", "r²SCAN+rVV10": 0.157, "PBEsol": 0.219, "RPBE": 0.147}, {"member": "2 Pt layers", "note": "Its own record lists a doubt.", "r²SCAN+rVV10": 0.2, "PBEsol": 0.209, "RPBE": 0.153}], "agreement": {"margin": 0.02, "all methods": {"on_each_member's_sign": {"agree": 7, "disagree": 0, "too_close_to_tell": 1}, "on_each_pair's_order": {"agree": 21, "disagree": 2, "too_close_to_tell": 5}}, "PBEsol against r²SCAN+rVV10": {"on_each_member's_sign": {"agree": 8, "disagree": 0}, "on_each_pair's_order": {"agree": 21, "disagree": 2, "too_close_to_tell": 5}, "mean_difference": 0.0515, "mean_absolute_difference_as_percent_of_the_mean_size": 13.5, "mean_absolute_difference_in_changes_between_members_as_percent_of_their_mean_size": 37.6}, "RPBE against r²SCAN+rVV10": {"on_each_member's_sign": {"agree": 7, "disagree": 0, "too_close_to_tell": 1}, "on_each_pair's_order": {"agree": 23, "disagree": 0, "too_close_to_tell": 5}, "mean_difference": -0.0335, "mean_absolute_difference_as_percent_of_the_mean_size": 8.5, "mean_absolute_difference_in_changes_between_members_as_percent_of_their_mean_size": 6.8}}}, {"quantity": "adsorption energy, in eV", "methods_and_checks": ["Plane-wave PAW in the DFT code. Sites and paths were searched on a learned potential that was corrected to each member's first method, and were converged in every semilocal one, while any hybrid's values are single points. An adsorption energy is from the clean slab and the free atom, and is negative where the atom binds. Against 26 measured adsorption energies of metal atoms, nearly all on metals, r²SCAN+rVV10's median error is 26% (0.53 eV; always guessing the measured median gives 15%), and it binds too strongly in 21. That misses our mark of 10%."], "members": [{"member": "none", "r²SCAN+rVV10": -4.831, "PBEsol": -5.839, "RPBE": -4.587}, {"member": "1 Cu layer", "note": "Its own record lists a doubt, and the adatom is only metastable on the surface. A rearranged structure has an adsorption energy of -4.76 eV in r²SCAN+rVV10.", "r²SCAN+rVV10": -3.39, "PBEsol": -4.445, "RPBE": -2.779}, {"member": "2 Cu layers", "note": "Its own record lists a doubt, and the adatom is only metastable on the surface. A rearranged structure has an adsorption energy of -3.46 eV in r²SCAN+rVV10.", "r²SCAN+rVV10": -2.52, "PBEsol": -3.258, "RPBE": -1.98}, {"member": "1 Ru layer", "note": "Its own record lists a doubt.", "r²SCAN+rVV10": -5.603, "PBEsol": -6.631, "RPBE": -5.283}, {"member": "2 Ru layers", "note": "Its own record lists a doubt.", "r²SCAN+rVV10": -5.048, "PBEsol": -6.136, "RPBE": -4.789}, {"member": "1 Rh layer", "note": "Its own record lists a doubt.", "r²SCAN+rVV10": -4.47, "PBEsol": -5.509, "RPBE": -4.176}, {"member": "2 Rh layers", "note": "Its own record lists a doubt.", "PBEsol": -6.114, "r²SCAN+rVV10": -4.965, "RPBE": -4.712}, {"member": "1 Pt layer", "note": "Its own record lists a doubt.", "r²SCAN+rVV10": -3.496, "PBEsol": -4.144, "RPBE": -2.965}, {"member": "2 Pt layers", "note": "Its own record lists a doubt.", "r²SCAN+rVV10": -3.898, "PBEsol": -4.581, "RPBE": -3.4}], "agreement": {"margin": 0.02, "all methods": {"on_each_member's_sign": {"agree": 9, "disagree": 0}, "on_each_pair's_order": {"agree": 35, "disagree": 1}}, "PBEsol against r²SCAN+rVV10": {"on_each_member's_sign": {"agree": 9, "disagree": 0}, "on_each_pair's_order": {"agree": 35, "disagree": 1}, "mean_difference": -0.937, "mean_absolute_difference_as_percent_of_the_mean_size": 22.1, "mean_absolute_difference_in_changes_between_members_as_percent_of_their_mean_size": 18.3}, "RPBE against r²SCAN+rVV10": {"on_each_member's_sign": {"agree": 9, "disagree": 0}, "on_each_pair's_order": {"agree": 36, "disagree": 0}, "mean_difference": 0.394, "mean_absolute_difference_as_percent_of_the_mean_size": 9.3, "mean_absolute_difference_in_changes_between_members_as_percent_of_their_mean_size": 14.5}}}]}